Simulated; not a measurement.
{"formula": "La2Ni3RhP4", "space_group": "P-4m2", "property": "magnetic ground state among collinear orders", "method": {"name": "r²SCAN", "program": "dft", "known_error": "On metals of V to Ni other than oxides and halides in our tests, it told rightly whether a magnet has a net moment or is an antiferromagnet in 82 of 96, made strong magnets' net moments 14% too large on average, and gave moments to 13 of 22 that have no magnetic order. Its competing phases and elements may have used any of our builds. Put on one zero, their energies agreed within 0.13 meV per atom in nine of ten, but about one magnetic run in fifty ended in another state."}, "notes": ["The moments are spins alone, and a site's is that within a sphere whose radius is about 0.4 of its atom's shortest bond.", "A label such as Ni1 counts that element's sites, in the structure's order.", "The polarisation is averaged over about 0.1 eV.", "Moments that are too large can reverse the polarisation's sign, as they do in iron.", "In our tests r²SCAN made most magnetic metals' net moments too large, a few by over half. A weak moment can be several times too large, and even a large one may not be real."], "caution": "Some of these results are doubtful; see the notes after them.", "structure": {"cell": {"a": 4.106, "c": 9.397}, "sites": [["La", "2g", 0, 0.5, 0.2579], ["Ni", "1a", 0, 0, 0], ["Ni", "2g", 0, 0.5, 0.608], ["Rh", "1b", 0.5, 0.5, 0], ["P", "1c", 0.5, 0.5, 0.5], ["P", "1d", 0, 0, 0.5], ["P", "2g", 0, 0.5, 0.8628]], "relaxed_in": "r²SCAN", "starting_structure": "a calculated one from the Alexandria database"}, "values": {"magnetic_order": "ferromagnetic", "kind_of_order_is_decided_in_this_method": false, "net_moment_μB_per_formula_unit": 1.24, "magnetisation_T": 0.091, "site_moments_μB": {"Ni1": 0.67, "Rh": 0.43, "P3": 0.06}, "spin_polarisation_at_fermi_level_percent": 4, "list_of_orders": [{"order": "parallel spins", "energy_meV_per_magnetic_atom": 0}, {"order": "spins opposed in none of the Ni1–Rh pairs at 2.90 Å, none of the Ni1–Ni1 pairs at 4.11 Å and all at 9.40 Å", "energy_meV_per_magnetic_atom": 1.7}, {"order": "spins opposed in 1/4 of the Ni1–Rh pairs at 2.90 Å, half of the Ni1–Ni1 pairs at 4.11 Å and none at 9.40 Å (0.3 μB on Rh)", "energy_meV_per_magnetic_atom": 14.7}]}, "ground_state": {"method": "r²SCAN", "program": "dft", "energy_above_hull_meV_per_atom": 35}, "notes_on_the_results": {"notes": ["By their coarse meshes of k-points, the list's energies can be several meV off.", "The magnetic order is undecided, since the lowest states are too close to rank with confidence. One of them has opposed spins and no net moment, and the values are for another.", "This is the lowest state found from 11 collinear starts. The list's distances and energies, per magnetic atom, are from rougher runs with fewer k-points, on the structure relaxed from parallel spins. With the full k-points, and relaxed only where that promised a gain, the best other state lies 1.8 meV per magnetic atom higher. The list leaves out further states, from +19.9 up. The atoms that count as magnetic here are 1/3 of the Ni and all of the Rh."]}}